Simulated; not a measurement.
{"material": "amorphous Hf₄₀Si₃₆Al₂₄ oxynitride with 45% N", "family": "amorphous high-κ oxides", "design": {"base": "Al", "second": "Si", "second_percent": 36, "third": "Hf", "third_percent": 40, "fourth": null, "fourth_percent": 0, "nitrogen": 45}, "nominal_atomic_percent": {"Al": 9.47, "Hf": 15.78, "N": 27.25, "O": 33.3, "Si": 14.2}, "method": "One cell of this glass, which learned potentials quenched from the melt and DFT then relaxed. One cell's values scatter about the glass's. Springs kept the hot anions from pairing. So fast a quench leaves more disorder than a real glass has, and the composition may really crystallise or unmix. VASP then calculated the cells in r²SCAN+rVV10 at one k-point, without spin. A cell counts as relaxed if no force is over 0.15 eV/Å. A learned potential proposes how the ions follow a strain or a field, and directions in which it slides are pinned. That can leave one cell's modulus a fifth too high. The moduli are Voigt's averages, an upper bound. Neighbours are counted within 1.32 times the cation's usual distance to its three nearest anions, and their means are over the cations. The mean bond length averages each kind of bond's median. The formation energy is from the elements' crystals and molecules, whose runs had their own cutoff and k-meshes, with no correction. The electrons' responses are plain r²SCAN's. The spectrum is of independent electrons on a finer mesh, with the empty bands raised by HSE06's shift. Tauc's line is fitted where α is 30,000 to 200,000 per cm, and no gap is given where it ends well below the cells' lowest transitions. The index is at 633 nm, from ε∞ in a finite field, with that spectrum's dispersion.", "check_against_measurements": {"summary": "Against measurements on dense films and bulk glasses of oxides and oxynitrides, this method's mean error, and its root-mean-square error in a change, were: density 1% low and 5% (45 cases); Young's modulus 18% low and 21% (29 cases); index 1% high and 3% (34 cases); dielectric constant κ 3% low and 37% (76 cases); Tauc gap 13% low and 23% (31 cases, and 1 with no value). Over amorphous materials of all sorts, they were 1% high and 2% for 50 bond lengths, and 1% high and 13% for 53 coordination numbers. No formation energy or thermal conductivity was compared.", "properties": {"density": {"bar": "met", "least_change_taken_as_resolved": "12%"}, "Young's modulus": {"bar": "missed, with an error in a change of 21% (23% among films), against a bar of 11% and 64% for predicting no change", "least_change_taken_as_resolved": "26%"}, "refractive index": {"bar": "missed, with an error in a change of 4.1% among films, against a bar of 3.5% and 19% for predicting no change", "least_change_taken_as_resolved": "7%"}, "dielectric constant κ": {"bar": "missed, with an error in a change of 37% (45% among films), against a bar of 15% and 90% for predicting no change", "least_change_taken_as_resolved": "57%"}, "Tauc gap": {"bar": "missed, with an error in a change of 23%, against a bar of 9% and 39% for predicting no change", "least_change_taken_as_resolved": "26%"}, "mean bond length": {"bar": "missed, with an error in a change of 2.7% among films, against a bar of 2% and 22% for predicting no change", "least_change_taken_as_resolved": "4%"}, "mean coordination number": {"bar": "missed, with an error in a change of 13% (15% among films), against a bar of 10% and 69% for predicting no change", "least_change_taken_as_resolved": "17%"}}}, "atoms_in_the_cell": {"Al": 10, "Hf": 16, "N": 28, "O": 33, "Si": 14}, "density_g_per_cm3": 6.311, "youngs_modulus_gpa": 178.51, "mean_coordination": 5.025, "mean_bond_length_angstrom": 1.964, "formation_energy_ev_per_atom": -2.401, "static_dielectric_constant": 14.165, "refractive_index": 2.105, "tauc_gap_ev": 4.19, "bulk_modulus_gpa": 133.856, "shear_modulus_gpa": 69.854, "electronic_dielectric_constant": 4.27, "hse06_gap_between_levels_at_gamma_ev": 3.385, "failures": [], "structure_from_the_learned_potential": {"cubic_cell_side_angstrom": 10.552, "positions_angstrom": {"Al": [[9.172, 1.473, 3.519], [1.334, 5.51, 8.626], [1.783, 1.3, 2.732], [0.587, 8.853, 8.663], [7.043, 1.584, 5.972], [7.132, 4.002, 2.647], [1.826, 0.046, 6.209], [0.172, 8.396, 1.262], [4.777, 1.489, 8.632], [2.993, 7.967, 7.733]], "Hf": [[7.585, 1.419, 0.871], [9.641, 3.179, 9.729], [2.121, 3.76, 0.3], [9.294, 6.605, 3.802], [5.366, 9.246, 6.454], [8.584, 7.028, 8.146], [5.708, 9.647, 9.976], [1.394, 3.596, 4.96], [5.824, 3.831, 10.02], [0.989, 7.19, 6.055], [8.628, 3.862, 5.967], [4.476, 1.47, 1.256], [6.714, 9.501, 3.206], [8.597, 9.265, 5.93], [7.943, 6.603, 0.58], [6.579, 6.174, 5.677]], "N": [[2.282, 1.453, 0.977], [2.254, 5.652, 10.186], [2.907, 3.314, 6.45], [5.789, 1.583, 10.175], [1.85, 10.458, 4.24], [6.923, 10.345, 5.489], [2.402, 6.208, 7.305], [0.423, 2.334, 3.406], [0.115, 3.74, 0.789], [4.756, 8.167, 8.19], [0.97, 3.64, 8.689], [4.478, 7.334, 0.216], [2.346, 5.475, 4.702], [4.896, 5.184, 6.186], [6.405, 5.328, 1.301], [6.984, 7.617, 9.606], [5.999, 2.481, 2.482], [5.532, 2.53, 5.426], [3.605, 1.626, 3.487], [3.566, 7.673, 5.6], [1.493, 8.959, 6.956], [9.256, 9.409, 7.98], [4.541, 9.507, 3.669], [4.134, 6.676, 2.877], [7.696, 5.161, 4.263], [8.618, 2.927, 2.335], [9.347, 1.217, 10.063], [2.954, 1.705, 8.804]], "O": [[7.847, 5.408, 7.096], [5.847, 10.386, 1.465], [1.102, 1.569, 6.691], [9.973, 8.788, 10.259], [7.886, 2.57, 7.252], [9.468, 7.191, 1.835], [4.483, 4.224, 3.673], [10.542, 4.3, 6.086], [0.211, 9.841, 2.265], [3.774, 10.315, 10.333], [9.894, 10.362, 4.727], [7.66, 10.032, 10.343], [0.546, 7.951, 4.106], [8.908, 5.694, 9.672], [7.131, 7.919, 6.771], [7.711, 3.358, 10.406], [5.424, 5.458, 8.958], [2.215, 8.125, 9.331], [10.353, 4.902, 3.365], [1.128, 10.408, 9.381], [5.197, 3.083, 7.999], [9.49, 7.166, 5.898], [5.6, 0.045, 8.023], [6.529, 7.819, 1.936], [4.184, 3.443, 0.527], [3.689, 0.077, 5.984], [8.262, 8.356, 4.007], [8.368, 2.158, 4.899], [1.796, 7.806, 1.279], [2.329, 4.411, 2.264], [0.136, 6.898, 8.152], [8.136, 0.307, 2.632], [5.894, 7.77, 4.608]], "Si": [[4.965, 2.669, 3.809], [3.267, 5.228, 3.256], [4.623, 3.516, 6.512], [0.473, 9.57, 3.824], [5.329, 6.708, 1.619], [3.416, 5.955, 5.994], [10.187, 3.573, 2.372], [2.684, 7.204, 0.078], [3.547, 0.119, 4.306], [5.39, 7.014, 9.273], [9.111, 10.157, 9.566], [4.309, 7.886, 4.089], [1.958, 2.579, 7.723], [2.367, 0.61, 10.017]]}}, "structure_relaxed_by_dft": {"cubic_cell_side_angstrom": 10.531, "positions_angstrom": {"Al": [[9.148, 1.468, 3.531], [1.337, 5.507, 8.62], [1.77, 1.289, 2.73], [0.588, 8.814, 8.639], [7.026, 1.586, 5.988], [7.12, 4.0, 2.651], [1.806, 0.049, 6.195], [0.165, 8.361, 1.257], [4.759, 1.48, 8.628], [2.995, 7.958, 7.709]], "Hf": [[7.577, 1.407, 0.869], [9.6, 3.186, 9.687], [2.108, 3.741, 0.29], [9.287, 6.595, 3.805], [5.356, 9.238, 6.45], [8.566, 7.033, 8.126], [5.707, 9.632, 9.963], [1.38, 3.61, 4.91], [5.81, 3.819, 10.002], [0.992, 7.153, 6.042], [8.619, 3.863, 5.963], [4.458, 1.462, 1.263], [6.7, 9.48, 3.193], [8.583, 9.253, 5.915], [7.932, 6.581, 0.574], [6.575, 6.178, 5.661]], "N": [[2.266, 1.431, 0.982], [2.265, 5.638, 10.182], [2.897, 3.323, 6.423], [5.786, 1.573, 10.157], [1.844, 10.43, 4.218], [6.909, 10.326, 5.468], [2.418, 6.192, 7.308], [0.41, 2.316, 3.399], [0.105, 3.726, 0.776], [4.756, 8.167, 8.175], [0.968, 3.644, 8.675], [4.475, 7.338, 0.213], [2.336, 5.494, 4.7], [4.912, 5.173, 6.173], [6.377, 5.309, 1.287], [6.977, 7.605, 9.586], [5.988, 2.471, 2.479], [5.523, 2.525, 5.418], [3.583, 1.632, 3.486], [3.586, 7.658, 5.602], [1.487, 8.935, 6.933], [9.239, 9.356, 7.965], [4.527, 9.496, 3.655], [4.116, 6.664, 2.861], [7.683, 5.139, 4.254], [8.597, 2.919, 2.346], [9.326, 1.222, 10.037], [2.929, 1.7, 8.781]], "O": [[7.84, 5.411, 7.074], [5.833, 10.357, 1.458], [1.082, 1.584, 6.653], [9.946, 8.745, 10.233], [7.874, 2.582, 7.272], [9.461, 7.152, 1.83], [4.453, 4.216, 3.671], [0.004, 4.326, 6.067], [0.188, 9.805, 2.252], [3.774, 10.312, 10.289], [9.873, 10.351, 4.715], [7.654, 10.015, 10.328], [0.55, 7.929, 4.108], [8.887, 5.674, 9.642], [7.11, 7.924, 6.754], [7.696, 3.354, 10.406], [5.415, 5.449, 8.938], [2.216, 8.102, 9.306], [10.349, 4.877, 3.376], [1.105, 10.375, 9.364], [5.166, 3.077, 7.996], [9.468, 7.147, 5.891], [5.601, 0.059, 7.992], [6.536, 7.794, 1.92], [4.164, 3.418, 0.523], [3.669, 0.081, 5.975], [8.257, 8.338, 3.989], [8.355, 2.151, 4.918], [1.802, 7.805, 1.283], [2.299, 4.371, 2.283], [0.142, 6.877, 8.138], [8.117, 0.304, 2.635], [5.904, 7.751, 4.557]], "Si": [[4.955, 2.668, 3.803], [3.242, 5.226, 3.251], [4.612, 3.51, 6.501], [0.467, 9.547, 3.811], [5.319, 6.695, 1.611], [3.427, 5.934, 5.993], [10.164, 3.554, 2.364], [2.689, 7.195, 0.081], [3.535, 0.125, 4.298], [5.386, 7.005, 9.248], [9.105, 10.133, 9.54], [4.306, 7.873, 4.077], [1.947, 2.588, 7.692], [2.345, 0.605, 9.995]]}}, "run_times": ["melt and quench on the learned potential PET-MAD-S 1.6 (with VASP's single points, to correct its pressure), 6 runs (99 to 104 atoms): 3,444 to 11,661 s each on 4 vCPUs (AMD EPYC, Intel Xeon).", "r²SCAN+rVV10 relaxation in VASP, 6 runs (99 to 104 atoms): 190 to 596 s each on 16 vCPUs (AMD EPYC, Intel Xeon).", "r²SCAN response to a field in VASP, 4 runs (99 to 104 atoms): 1,277 to 1,743 s each on 16 vCPUs (AMD EPYC).", "r²SCAN+rVV10 force constants in VASP, 4 runs (99 to 104 atoms): 533 to 805 s each on 16 vCPUs (AMD EPYC).", "r²SCAN+rVV10 elastic constants in VASP, 6 runs (99 to 104 atoms): 571 to 1,376 s each on 16 vCPUs (AMD EPYC, Intel Xeon).", "HSE06 levels in VASP, 4 runs (99 to 104 atoms): 117 to 164 s each on 16 vCPUs (AMD EPYC, Intel Xeon).", "r²SCAN optical spectrum in VASP, 4 runs (99 to 104 atoms): 472 to 1,000 s each on 16 vCPUs (AMD EPYC, Intel Xeon)."]}